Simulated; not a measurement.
{"formula": "GaNpO4(OH)2", "space_group": "P-1", "property": "spin–orbit splittings at the band edges", "method": {"name": "r²SCAN with spin–orbit coupling", "program": "dft", "known_error": "In our tests on 11 semiconductors with no atom heavier than tellurium, r²SCAN's split-off energies were typically 5% under the measured ones (in Carrier and Wei, arXiv:cond-mat/0403409), while its gaps are usually too narrow, and its spin splittings have had only one test against measurement (Sakano et al., arXiv:1205.3005)."}, "notes": ["The bands, and so the gap, were made self-consistent with spin–orbit coupling, with no atom moved.", "The crystal has an inversion, which with time reversal keeps every level twofold, so no band's spins are split.", "Coordinates of k are in the reciprocal axes of the conventional cell.", "The remaining notes are on the crystal's structure and ground state.", "Where empty 5f levels set the gap, that in r²SCAN can be far narrower than a hybrid functional's, and we haven't tested it against measurement.", "With spin–orbit coupling a gap in r²SCAN is usually too narrow, so it needn't be nearer the real one than the gap without."], "values": {"r²SCAN_gap_without_the_coupling_eV": 1.18, "r²SCAN_gap_with_the_coupling_eV": 1.06, "valence_top_at": "zone-boundary point k = (0.5, 0.5, 0)", "conduction_bottom_at": "near k = (0.52, 0.58, 0.4)", "valence_spin_splitting_meV": 0, "valence_spin_splitting_coefficient_α_eV_Å": 0, "conduction_spin_splitting_meV": 0, "conduction_spin_splitting_coefficient_α_eV_Å": 0}, "structure": {"cell": {"a": 4.95, "b": 5.015, "c": 5.457, "alpha": 62.92, "beta": 89.58, "gamma": 64.39}, "sites": [["Ga", "1a", 0, 0, 0], ["Np", "1f", 0.5, 0, 0.5], ["O", "2i", 0.0753, 0.544, 0.2281], ["O", "2i", 0.2577, 0.8593, 0.7449], ["O", "2i", 0.372, 0.8802, 0.2554], ["H", "2i", 0.111, 0.4718, 0.7901]], "relaxed_in": "r²SCAN", "starting_structure": "a calculated one from the Alexandria database"}, "ground_state": {"method": "r²SCAN", "program": "dft", "energy_above_hull_meV_per_atom": 84, "magnetic_order": "none"}, "notes_on_the_results": {"notes": ["Without the coupling, the conduction edge at the zone-boundary point k = (0.5, 0, 0) has three levels within 949 meV. With it, the second pair of levels there lies 790 meV higher than the first, and the third 1.16 eV higher. The closest fit to one threefold level has a split-off energy of 555 meV. That doesn't count as a value, since they may be unrelated f levels of Np.", "Without the coupling, the valence edge isn't a threefold level that lies clear of the other bands, so it gets no split-off energy."]}, "run_times": {"this_property": ["r²SCAN+SOC single point with band energies (10 atoms, 90 k-points, with a search for the band edges over many further k-points): 75 s on 16 vCPUs (Intel Xeon)."]}}